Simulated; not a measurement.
{"series": "Guests in Au, on the host's site", "what_changes": "the guest", "about": "These values are gathered from the members' own records, and the series may have further members that aren't given here. A pair of members is compared in the methods that have both. The methods disagree on it if two put it in opposite orders, each by more than any stated margin, and it's otherwise too close to tell if one is within that margin. Signs are counted likewise. A percentage is null where the mean size is within the margin. Agreement between methods doesn't show that they're right.", "quantities": [{"quantity": "the solution energy from the guest's element, with the replaced atom going to its own pure element, in eV", "methods_and_checks": ["Calculated in the DFT code at 0 K, at r²SCAN's structures, which began from a learned potential's search. The other methods are single points. These solution energies haven't been checked against measurements."], "members": [{"member": "Li", "r²SCAN": -1.4, "PBEsol": -1.36, "RPBE": -1.41, "optB86b-vdW": -1.35}, {"member": "Be", "r²SCAN": 0.43, "PBEsol": 0.25, "RPBE": 0.37, "optB86b-vdW": 0.37}, {"member": "Na", "r²SCAN": -0.84, "PBEsol": -0.58, "RPBE": -0.72, "optB86b-vdW": -0.73}, {"member": "Al", "r²SCAN": -0.77, "PBEsol": -1.14, "RPBE": -0.75, "optB86b-vdW": -0.91}, {"member": "Si", "r²SCAN": 0.97, "PBEsol": 0.28, "RPBE": 0.81, "optB86b-vdW": 0.64}, {"member": "K", "r²SCAN": 0.6, "PBEsol": 0.89, "RPBE": 0.77, "optB86b-vdW": 0.57}, {"member": "Ca", "r²SCAN": -2.05, "PBEsol": -1.99, "RPBE": -1.88, "optB86b-vdW": -2.14}, {"member": "Sc", "r²SCAN": -2.54, "PBEsol": -2.67, "RPBE": -2.31, "optB86b-vdW": -2.58}, {"member": "Ti", "note": "Its own record lists a doubt.", "r²SCAN": -1.05, "PBEsol": -1.35, "RPBE": -0.93, "optB86b-vdW": -1.17}, {"member": "Cr", "r²SCAN": -0.3, "PBEsol": 0.25, "RPBE": -0.01, "optB86b-vdW": 0.19}, {"member": "Fe", "r²SCAN": 0.39, "PBEsol": 0.57, "RPBE": 0.5, "optB86b-vdW": 0.59}, {"member": "Co", "r²SCAN": 0.42, "PBEsol": 0.88, "RPBE": 0.74, "optB86b-vdW": 0.89}, {"member": "Ni", "r²SCAN": 0.46, "PBEsol": 0.4, "RPBE": 0.36, "optB86b-vdW": 0.39}, {"member": "Cu", "r²SCAN": 0.0, "PBEsol": 0.01, "RPBE": -0.04, "optB86b-vdW": 0.0}, {"member": "Y", "r²SCAN": -2.61, "PBEsol": -2.65, "RPBE": -2.43, "optB86b-vdW": -2.68}, {"member": "Mo", "r²SCAN": 1.3, "PBEsol": 1.22, "RPBE": 1.4, "optB86b-vdW": 1.32}, {"member": "Ru", "r²SCAN": 1.36, "PBEsol": 1.34, "RPBE": 1.4, "optB86b-vdW": 1.34}, {"member": "Rh", "r²SCAN": 0.36, "PBEsol": 0.37, "RPBE": 0.36, "optB86b-vdW": 0.35}, {"member": "Ag", "r²SCAN": -0.23, "PBEsol": -0.17, "RPBE": -0.17, "optB86b-vdW": -0.18}, {"member": "Cd", "r²SCAN": -0.59, "PBEsol": -0.59, "RPBE": -0.46, "optB86b-vdW": -0.55}, {"member": "Sb", "r²SCAN": 0.6, "PBEsol": 0.14, "RPBE": 0.43, "optB86b-vdW": 0.34}, {"member": "La", "r²SCAN": -1.82, "PBEsol": -1.74, "RPBE": -1.8, "optB86b-vdW": -1.88}, {"member": "Hf", "r²SCAN": -1.71, "PBEsol": -2.02, "RPBE": -1.55, "optB86b-vdW": -1.84}, {"member": "W", "r²SCAN": 2.28, "PBEsol": 1.78, "RPBE": 2.19, "optB86b-vdW": 1.96}, {"member": "Os", "note": "Its own record lists a doubt.", "r²SCAN": 2.59, "PBEsol": 2.33, "RPBE": 2.48, "optB86b-vdW": 2.35}, {"member": "Ir", "r²SCAN": 1.28, "PBEsol": 1.18, "RPBE": 1.23, "optB86b-vdW": 1.17}, {"member": "Bi", "r²SCAN": 0.73, "PBEsol": 0.35, "RPBE": 0.53, "optB86b-vdW": 0.45}], "agreement": {"margin": 0.05, "all methods": {"on_each_member's_sign": {"agree": 25, "disagree": 1, "too_close_to_tell": 1}, "on_each_pair's_order": {"agree": 309, "disagree": 22, "too_close_to_tell": 20}}, "PBEsol against r²SCAN": {"on_each_member's_sign": {"agree": 25, "disagree": 1, "too_close_to_tell": 1}, "on_each_pair's_order": {"agree": 311, "disagree": 21, "too_close_to_tell": 19}, "mean_difference": -0.0696, "mean_absolute_difference_as_percent_of_the_mean_size": 19.8, "mean_absolute_difference_in_changes_between_members_as_percent_of_their_mean_size": 20.6}, "RPBE against r²SCAN": {"on_each_member's_sign": {"agree": 25, "disagree": 0, "too_close_to_tell": 2}, "on_each_pair's_order": {"agree": 329, "disagree": 6, "too_close_to_tell": 16}, "mean_difference": 0.0463, "mean_absolute_difference_as_percent_of_the_mean_size": 10.9, "mean_absolute_difference_in_changes_between_members_as_percent_of_their_mean_size": 10.3}, "optB86b-vdW against r²SCAN": {"on_each_member's_sign": {"agree": 25, "disagree": 1, "too_close_to_tell": 1}, "on_each_pair's_order": {"agree": 323, "disagree": 11, "too_close_to_tell": 17}, "mean_difference": -0.0352, "mean_absolute_difference_as_percent_of_the_mean_size": 12.8, "mean_absolute_difference_in_changes_between_members_as_percent_of_their_mean_size": 13.2}}}, {"quantity": "the migration barrier of the guest and a vacancy as a pair, along the easiest direction, in eV", "methods_and_checks": ["Calculated in the DFT code at 0 K, at r²SCAN's structures, which began from a learned potential's search. The other methods are single points. In metals, solutes' activation energies by vacancies were on average 6% off the measured ones, and their differences 74%. That misses our mark for the differences."], "members": [{"member": "Li", "r²SCAN": 0.53, "PBEsol": 0.71, "RPBE": 0.49, "optB86b-vdW": 0.6}, {"member": "Be", "r²SCAN": 0.18, "PBEsol": 0.2, "RPBE": 0.14, "optB86b-vdW": 0.14}, {"member": "Na", "r²SCAN": 0.45, "PBEsol": 0.62, "RPBE": 0.43, "optB86b-vdW": 0.51}, {"member": "Al", "r²SCAN": 0.33, "PBEsol": 0.48, "RPBE": 0.34, "optB86b-vdW": 0.34}, {"member": "Si", "note": "Its own record lists a doubt.", "r²SCAN": 0.03, "PBEsol": -0.01, "RPBE": 0.06, "optB86b-vdW": 0.0}, {"member": "K", "r²SCAN": 0.49, "PBEsol": 0.59, "RPBE": 0.49, "optB86b-vdW": 0.49}, {"member": "Ca", "r²SCAN": 0.42, "PBEsol": 0.58, "RPBE": 0.39, "optB86b-vdW": 0.47}, {"member": "Sc", "r²SCAN": 0.92, "PBEsol": 0.95, "RPBE": 0.88, "optB86b-vdW": 0.96}, {"member": "Ti", "note": "Its own record lists a doubt.", "r²SCAN": 1.02, "PBEsol": 1.28, "RPBE": 1.09, "optB86b-vdW": 1.22}, {"member": "Cr", "r²SCAN": 0.81, "PBEsol": 1.02, "RPBE": 0.81, "optB86b-vdW": 0.92}, {"member": "Fe", "r²SCAN": 0.65, "PBEsol": 0.95, "RPBE": 0.72, "optB86b-vdW": 0.84}, {"member": "Co", "r²SCAN": 0.59, "PBEsol": 0.91, "RPBE": 0.62, "optB86b-vdW": 0.79}, {"member": "Ni", "r²SCAN": 0.68, "PBEsol": 0.93, "RPBE": 0.76, "optB86b-vdW": 0.84}, {"member": "Cu", "r²SCAN": 0.51, "PBEsol": 0.65, "RPBE": 0.5, "optB86b-vdW": 0.57}, {"member": "Y", "r²SCAN": 0.56, "PBEsol": 0.6, "RPBE": 0.58, "optB86b-vdW": 0.63}, {"member": "Mo", "r²SCAN": 1.16, "PBEsol": 1.59, "RPBE": 1.22, "optB86b-vdW": 1.44}, {"member": "Ru", "r²SCAN": 1.11, "PBEsol": 1.63, "RPBE": 1.25, "optB86b-vdW": 1.48}, {"member": "Rh", "r²SCAN": 1.35, "PBEsol": 1.53, "RPBE": 1.29, "optB86b-vdW": 1.4}, {"member": "Ag", "r²SCAN": 0.54, "PBEsol": 0.68, "RPBE": 0.5, "optB86b-vdW": 0.6}, {"member": "Cd", "r²SCAN": 0.47, "PBEsol": 0.64, "RPBE": 0.44, "optB86b-vdW": 0.54}, {"member": "Sb", "r²SCAN": 0.54, "PBEsol": 0.74, "RPBE": 0.5, "optB86b-vdW": 0.64}, {"member": "La", "r²SCAN": 0.38, "PBEsol": 0.49, "RPBE": 0.31, "optB86b-vdW": 0.4}, {"member": "Hf", "r²SCAN": 1.44, "PBEsol": 1.5, "RPBE": 1.38, "optB86b-vdW": 1.46}, {"member": "W", "r²SCAN": 1.48, "PBEsol": 1.89, "RPBE": 1.49, "optB86b-vdW": 1.71}, {"member": "Os", "note": "Its own record lists a doubt.", "r²SCAN": 1.36, "PBEsol": 1.82, "RPBE": 1.44, "optB86b-vdW": 1.65}, {"member": "Ir", "r²SCAN": 1.51, "PBEsol": 1.72, "RPBE": 1.45, "optB86b-vdW": 1.55}, {"member": "Au (the host's own)", "r²SCAN": 0.51, "PBEsol": 0.69, "RPBE": 0.48, "optB86b-vdW": 0.58}, {"member": "Bi", "r²SCAN": 0.47, "PBEsol": 0.64, "RPBE": 0.43, "optB86b-vdW": 0.54}], "agreement": {"margin": 0.05, "all methods": {"on_each_member's_sign": {"agree": 27, "disagree": 0, "too_close_to_tell": 1}, "on_each_pair's_order": {"agree": 308, "disagree": 11, "too_close_to_tell": 59}}, "PBEsol against r²SCAN": {"on_each_member's_sign": {"agree": 27, "disagree": 0, "too_close_to_tell": 1}, "on_each_pair's_order": {"agree": 313, "disagree": 7, "too_close_to_tell": 58}, "mean_difference": 0.197, "mean_absolute_difference_as_percent_of_the_mean_size": 27.4, "mean_absolute_difference_in_changes_between_members_as_percent_of_their_mean_size": 32.6}, "RPBE against r²SCAN": {"on_each_member's_sign": {"agree": 27, "disagree": 0, "too_close_to_tell": 1}, "on_each_pair's_order": {"agree": 327, "disagree": 1, "too_close_to_tell": 50}, "mean_difference": -0.000357, "mean_absolute_difference_as_percent_of_the_mean_size": 5.9, "mean_absolute_difference_in_changes_between_members_as_percent_of_their_mean_size": 12.9}, "optB86b-vdW against r²SCAN": {"on_each_member's_sign": {"agree": 27, "disagree": 0, "too_close_to_tell": 1}, "on_each_pair's_order": {"agree": 325, "disagree": 3, "too_close_to_tell": 50}, "mean_difference": 0.101, "mean_absolute_difference_as_percent_of_the_mean_size": 14.4, "mean_absolute_difference_in_changes_between_members_as_percent_of_their_mean_size": 23.9}}}, {"quantity": "the activation energy with equilibrium vacancies, in eV", "methods_and_checks": ["Calculated in the DFT code at 0 K, at r²SCAN's structures, which began from a learned potential's search. The other methods are single points. In metals, solutes' activation energies by vacancies were on average 6% off the measured ones, and their differences 74%. That misses our mark for the differences."], "members": [{"member": "Li", "r²SCAN": 0.98, "PBEsol": 1.39, "RPBE": 0.8, "optB86b-vdW": 1.23}, {"member": "Be", "r²SCAN": 0.45, "PBEsol": 0.76, "RPBE": 0.31, "optB86b-vdW": 0.63}, {"member": "Na", "r²SCAN": 0.88, "PBEsol": 1.27, "RPBE": 0.7, "optB86b-vdW": 1.12}, {"member": "Al", "r²SCAN": 0.7, "PBEsol": 1.1, "RPBE": 0.58, "optB86b-vdW": 0.91}, {"member": "Si", "note": "Its own record lists a doubt.", "r²SCAN": 0.23, "PBEsol": 0.7, "RPBE": 0.18, "optB86b-vdW": 0.56}, {"member": "K", "r²SCAN": 0.51, "PBEsol": 0.88, "RPBE": 0.49, "optB86b-vdW": 0.77}, {"member": "Ca", "r²SCAN": 0.76, "PBEsol": 1.15, "RPBE": 0.59, "optB86b-vdW": 1.02}, {"member": "Sc", "r²SCAN": 1.31, "PBEsol": 1.61, "RPBE": 1.13, "optB86b-vdW": 1.55}, {"member": "Ti", "note": "Its own record lists a doubt.", "r²SCAN": 1.41, "PBEsol": 1.93, "RPBE": 1.34, "optB86b-vdW": 1.81}, {"member": "Cr", "r²SCAN": 1.23, "PBEsol": 1.68, "RPBE": 1.09, "optB86b-vdW": 1.52}, {"member": "Fe", "r²SCAN": 1.06, "PBEsol": 1.6, "RPBE": 0.98, "optB86b-vdW": 1.44}, {"member": "Co", "r²SCAN": 1.02, "PBEsol": 1.55, "RPBE": 0.92, "optB86b-vdW": 1.37}, {"member": "Ni", "r²SCAN": 1.09, "PBEsol": 1.56, "RPBE": 1.02, "optB86b-vdW": 1.41}, {"member": "Cu", "r²SCAN": 0.93, "PBEsol": 1.29, "RPBE": 0.78, "optB86b-vdW": 1.16}, {"member": "Y", "r²SCAN": 0.95, "PBEsol": 1.24, "RPBE": 0.84, "optB86b-vdW": 1.22}, {"member": "Mo", "r²SCAN": 1.55, "PBEsol": 2.22, "RPBE": 1.46, "optB86b-vdW": 2.02}, {"member": "Ru", "r²SCAN": 1.53, "PBEsol": 2.26, "RPBE": 1.5, "optB86b-vdW": 2.07}, {"member": "Rh", "r²SCAN": 1.77, "PBEsol": 2.19, "RPBE": 1.57, "optB86b-vdW": 2.01}, {"member": "Ag", "r²SCAN": 0.98, "PBEsol": 1.35, "RPBE": 0.79, "optB86b-vdW": 1.21}, {"member": "Cd", "r²SCAN": 0.87, "PBEsol": 1.28, "RPBE": 0.69, "optB86b-vdW": 1.13}, {"member": "Sb", "r²SCAN": 0.77, "PBEsol": 1.19, "RPBE": 0.64, "optB86b-vdW": 1.06}, {"member": "La", "r²SCAN": 0.41, "PBEsol": 0.76, "RPBE": 0.31, "optB86b-vdW": 0.67}, {"member": "Hf", "r²SCAN": 1.8, "PBEsol": 2.13, "RPBE": 1.59, "optB86b-vdW": 2.02}, {"member": "W", "r²SCAN": 1.83, "PBEsol": 2.49, "RPBE": 1.7, "optB86b-vdW": 2.27}, {"member": "Os", "note": "Its own record lists a doubt.", "r²SCAN": 1.74, "PBEsol": 2.46, "RPBE": 1.69, "optB86b-vdW": 2.23}, {"member": "Ir", "r²SCAN": 1.91, "PBEsol": 2.37, "RPBE": 1.7, "optB86b-vdW": 2.14}, {"member": "Au (the host's own)", "r²SCAN": 0.94, "PBEsol": 1.35, "RPBE": 0.77, "optB86b-vdW": 1.19}, {"member": "Bi", "r²SCAN": 0.67, "PBEsol": 1.04, "RPBE": 0.54, "optB86b-vdW": 0.93}], "agreement": {"margin": 0.05, "all methods": {"on_each_member's_sign": {"agree": 28, "disagree": 0}, "on_each_pair's_order": {"agree": 335, "disagree": 8, "too_close_to_tell": 35}}, "PBEsol against r²SCAN": {"on_each_member's_sign": {"agree": 28, "disagree": 0}, "on_each_pair's_order": {"agree": 338, "disagree": 7, "too_close_to_tell": 33}, "mean_difference": 0.447, "mean_absolute_difference_as_percent_of_the_mean_size": 41.3, "mean_absolute_difference_in_changes_between_members_as_percent_of_their_mean_size": 24.6}, "RPBE against r²SCAN": {"on_each_member's_sign": {"agree": 28, "disagree": 0}, "on_each_pair's_order": {"agree": 346, "disagree": 1, "too_close_to_tell": 31}, "mean_difference": -0.128, "mean_absolute_difference_as_percent_of_the_mean_size": 11.8, "mean_absolute_difference_in_changes_between_members_as_percent_of_their_mean_size": 12.1}, "optB86b-vdW against r²SCAN": {"on_each_member's_sign": {"agree": 28, "disagree": 0}, "on_each_pair's_order": {"agree": 344, "disagree": 4, "too_close_to_tell": 30}, "mean_difference": 0.3, "mean_absolute_difference_as_percent_of_the_mean_size": 27.7, "mean_absolute_difference_in_changes_between_members_as_percent_of_their_mean_size": 18.3}}}, {"quantity": "the binding energy of the lowest pair of the guest and a vacancy, positive where they attract, in eV", "methods_and_checks": ["Calculated in the DFT code at 0 K, at r²SCAN's structures, which began from a learned potential's search. The other methods are single points. In metals, solutes' activation energies by vacancies were on average 6% off the measured ones, and their differences 74%. That misses our mark for the differences."], "members": [{"member": "Li", "r²SCAN": -0.02, "PBEsol": -0.02, "RPBE": -0.03, "optB86b-vdW": -0.01}, {"member": "Be", "r²SCAN": 0.16, "PBEsol": 0.1, "RPBE": 0.11, "optB86b-vdW": 0.12}, {"member": "Na", "r²SCAN": 0.0, "PBEsol": 0.01, "RPBE": 0.01, "optB86b-vdW": 0.0}, {"member": "Al", "r²SCAN": 0.06, "PBEsol": 0.03, "RPBE": 0.05, "optB86b-vdW": 0.04}, {"member": "Si", "note": "Its own record lists a doubt.", "r²SCAN": 0.24, "PBEsol": -0.05, "RPBE": 0.17, "optB86b-vdW": 0.05}, {"member": "K", "r²SCAN": 0.41, "PBEsol": 0.37, "RPBE": 0.44, "optB86b-vdW": 0.34}, {"member": "Ca", "r²SCAN": 0.09, "PBEsol": 0.09, "RPBE": 0.08, "optB86b-vdW": 0.07}, {"member": "Sc", "r²SCAN": 0.03, "PBEsol": 0.0, "RPBE": 0.03, "optB86b-vdW": 0.02}, {"member": "Ti", "note": "Its own record lists a doubt.", "r²SCAN": 0.04, "PBEsol": 0.01, "RPBE": 0.04, "optB86b-vdW": 0.02}, {"member": "Cr", "r²SCAN": 0.01, "PBEsol": 0.01, "RPBE": 0.01, "optB86b-vdW": 0.02}, {"member": "Fe", "r²SCAN": 0.02, "PBEsol": 0.01, "RPBE": 0.02, "optB86b-vdW": 0.02}, {"member": "Co", "r²SCAN": 0.01, "PBEsol": 0.03, "RPBE": -0.01, "optB86b-vdW": 0.04}, {"member": "Ni", "r²SCAN": 0.02, "PBEsol": 0.03, "RPBE": 0.03, "optB86b-vdW": 0.03}, {"member": "Cu", "r²SCAN": 0.01, "PBEsol": 0.02, "RPBE": 0.01, "optB86b-vdW": 0.01}, {"member": "Y", "r²SCAN": 0.03, "PBEsol": 0.02, "RPBE": 0.03, "optB86b-vdW": 0.02}, {"member": "Mo", "r²SCAN": 0.04, "PBEsol": 0.03, "RPBE": 0.05, "optB86b-vdW": 0.03}, {"member": "Ru", "r²SCAN": 0.0, "PBEsol": 0.03, "RPBE": 0.04, "optB86b-vdW": 0.03}, {"member": "Rh", "r²SCAN": 0.01, "PBEsol": 0.0, "RPBE": 0.0, "optB86b-vdW": 0.0}, {"member": "Ag", "r²SCAN": 0.0, "PBEsol": -0.01, "RPBE": 0.0, "optB86b-vdW": -0.01}, {"member": "Cd", "r²SCAN": 0.03, "PBEsol": 0.02, "RPBE": 0.03, "optB86b-vdW": 0.03}, {"member": "Sb", "r²SCAN": 0.21, "PBEsol": 0.21, "RPBE": 0.15, "optB86b-vdW": 0.19}, {"member": "La", "r²SCAN": 0.4, "PBEsol": 0.39, "RPBE": 0.29, "optB86b-vdW": 0.34}, {"member": "Hf", "r²SCAN": 0.07, "PBEsol": 0.03, "RPBE": 0.07, "optB86b-vdW": 0.05}, {"member": "W", "r²SCAN": 0.08, "PBEsol": 0.06, "RPBE": 0.08, "optB86b-vdW": 0.05}, {"member": "Os", "note": "Its own record lists a doubt.", "r²SCAN": 0.05, "PBEsol": 0.02, "RPBE": 0.04, "optB86b-vdW": 0.03}, {"member": "Ir", "r²SCAN": 0.04, "PBEsol": 0.01, "RPBE": 0.03, "optB86b-vdW": 0.02}, {"member": "Bi", "r²SCAN": 0.23, "PBEsol": 0.26, "RPBE": 0.18, "optB86b-vdW": 0.22}], "agreement": {"margin": 0.05, "all methods": {"on_each_member's_sign": {"agree": 6, "disagree": 0, "too_close_to_tell": 21}, "on_each_pair's_order": {"agree": 118, "disagree": 18, "too_close_to_tell": 215}}, "PBEsol against r²SCAN": {"on_each_member's_sign": {"agree": 7, "disagree": 0, "too_close_to_tell": 20}, "on_each_pair's_order": {"agree": 128, "disagree": 18, "too_close_to_tell": 205}, "mean_difference": -0.0207, "mean_absolute_difference_as_percent_of_the_mean_size": 33.8, "mean_absolute_difference_in_changes_between_members_as_percent_of_their_mean_size": 38.9}, "RPBE against r²SCAN": {"on_each_member's_sign": {"agree": 9, "disagree": 0, "too_close_to_tell": 18}, "on_each_pair's_order": {"agree": 161, "disagree": 0, "too_close_to_tell": 190}, "mean_difference": -0.0119, "mean_absolute_difference_as_percent_of_the_mean_size": 22.5, "mean_absolute_difference_in_changes_between_members_as_percent_of_their_mean_size": 27.7}, "optB86b-vdW against r²SCAN": {"on_each_member's_sign": {"agree": 6, "disagree": 0, "too_close_to_tell": 21}, "on_each_pair's_order": {"agree": 124, "disagree": 1, "too_close_to_tell": 226}, "mean_difference": -0.0185, "mean_absolute_difference_as_percent_of_the_mean_size": 29.4, "mean_absolute_difference_in_changes_between_members_as_percent_of_their_mean_size": 31.8}}}]}